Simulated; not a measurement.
{"formula": "YFeF5", "space_group": "C2/c", "property": "magnetic ground state among collinear orders", "method": {"name": "r²SCAN+U (U = 2.5 eV on Fe)", "program": "dft", "known_error": "On oxides and halides with a U in our tests, it told rightly whether a magnet has a net moment or is an antiferromagnet in 158 of 184, missed measured ordered moments by 0.3 μB on average, and gave an order to 10 of 11 that really have none. Its competing phases and elements may have used one too. Put on one zero, their energies agreed within 0.13 meV per atom in nine of ten, but about one magnetic run in fifty ended in another state."}, "notes": ["The moments are spins alone, and a site's is that within a sphere whose radius is about 0.4 of its atom's shortest bond.", "A label such as F3 counts that element's sites, in the structure's order.", "In our tests on five chlorides and bromides, the gap in r²SCAN with a U was up to 1.5 eV too narrow. We have tested no fluoride, whose gap may be several eV too narrow."], "caution": "Some of these results are doubtful; see the notes after them.", "values": {"magnetic_order": "antiferromagnetic", "kind_of_order_is_decided_in_this_method": true, "net_moment_μB_per_formula_unit": 0.0, "site_moments_μB": {"Fe": [3.44, -3.44], "F3": [0.04, -0.04]}, "list_of_orders": [{"order": "the ground state's order (spins opposed in all of the Fe–Fe pairs at 3.77 Å, none at 5.64 Å and all at 5.67 Å)", "energy_meV_per_magnetic_atom": -2.3}, {"order": "spins opposed in all of the Fe–Fe pairs at 3.77 Å, all at 5.64 Å and none at 5.67 Å", "energy_meV_per_magnetic_atom": -2.3}, {"order": "spins opposed in all of the Fe–Fe pairs at 3.77 Å, half at 5.64 Å and half at 5.67 Å", "energy_meV_per_magnetic_atom": -2.2}, {"order": "spins opposed in half of the Fe–Fe pairs at 3.77 Å, none at 5.64 Å and half at 5.67 Å", "energy_meV_per_magnetic_atom": -1.1}, {"order": "parallel spins", "energy_meV_per_magnetic_atom": 0}]}, "structure": {"cell": {"a": 9.003, "b": 6.804, "c": 7.532, "beta": 114.16}, "sites": [["Y", "4e", 0, 0.4492, 0.25], ["Fe", "4a", 0, 0, 0], ["F", "4e", 0, 0.1238, 0.25], ["F", "8f", 0.0094, 0.3179, 0.9645], ["F", "8f", 0.2394, 0.0263, 0.6256]], "relaxed_in": "r²SCAN+U (U = 2.5 eV on Fe)", "starting_structure": "a calculated one from the Alexandria database"}, "ground_state": {"method": "r²SCAN+U", "program": "dft", "energy_above_hull_meV_per_atom": 62}, "notes_on_the_results": {"notes": ["By their coarse meshes of k-points, the list's energies can be several meV off.", "Spins are opposed in all of the Fe–Fe pairs at 3.77 Å. The spins form alternating (001) layers, 3.4 Å apart.", "This is the lowest state found from nine collinear starts. The list's distances and energies, per Fe, are from rougher runs with fewer k-points, on the structure relaxed from parallel spins. With the full k-points, and relaxed only where that promised a gain, this state lies 2.3 meV per Fe below parallel spins. Relaxing this order promised next to no gain, so its structure is the one to which the parallel start relaxed. The list leaves out further states, from −1.1 up.", "The electrons with a U may settle in several states, and this is the lowest that a search found in this cell."]}}